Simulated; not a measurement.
{"formula": "Mo2SeS3", "space_group": "P-6m2", "property": "vacancy", "of": {"defect": "S vacancy", "site": ["S", "2g", 0, 0, 0.307], "charge": 0}, "method": {"name": "r²SCAN+rVV10 supercell, relaxed in a fixed cell", "program": "dft", "known_error": "In 25 pure metals the vacancy's energy was 0.3 eV from the measured one on average and up to 1.1 eV off, and five vacancies other than O's in compounds with a gap were 0.2 to 1.1 eV too low; no alloy or metallic compound was checked, and of magnetic compounds only two oxides, whose O vacancies were 0.3 and 0.9 eV too high."}, "notes": ["It is in a supercell of 108 atoms that repeats every 9.6 Å.", "In the compound the chemical potential of S is at most its element's, and wherever it is lower, the vacancy costs less by as much.", "Only the neutral defect was calculated, though in a crystal with a gap a charged one may cost less.", "An element's sites are numbered in the order in which the structure lists them."], "caution": "The crystal's structure or ground state is in some doubt; see the notes after the results.", "structure": {"cell": {"a": 3.204, "c": 25.206}, "sites": [["Mo", "1a", 0, 0, 0], ["Mo", "1b", 0, 0, 0.5], ["Mo", "2h", "1/3", "2/3", 0.2456], ["Se", "2h", "1/3", "2/3", 0.4328], ["S", "2g", 0, 0, 0.1843], ["S", "2g", 0, 0, 0.307], ["S", "2h", "1/3", "2/3", 0.0613]], "relaxed_in": "r²SCAN+rVV10", "starting_structure": "a calculated one from the Alexandria database"}, "values": {"formation_energy_with_its_atom_put_in_its_element_eV": 3.24, "the_same_with_no_atom_moved_eV": 3.38, "element_as": "orthorhombic S₈ (space group Fddd)", "change_of_net_moment_muB": 0.0}, "ground_state": {"method": "r²SCAN+rVV10", "program": "dft", "energy_above_hull_meV_per_atom": 9, "magnetic_order": "none"}, "notes_on_the_results": {"notes": ["Of the sites that DFT relaxed, the cheapest is S2.", "Relaxing moves the nearest atoms: 3 Mo by 0.02 Å inwards on average.", "The crystal's gap in r²SCAN+rVV10 is 0.87 eV, and the vacancy leaves 4.0 empty states in it, about 0.6 eV above the valence band. Its filled levels lie in the valence band or near it, so any electrons that it frees lie that low, which doesn't rule out a deep donor.", "A learned potential (PET-OMat) gave DFT its first guesses, and found no other low minimum by pushing the atoms around this vacancy. Also relaxed: S3, 0.01 eV higher (its largest move is S's 0.06 Å); S1, 0.01 eV higher (its largest move is S's 0.06 Å).", "The remaining notes are on the crystal's structure and ground state.", "The crystal's relaxation began in space group P3m1 with 12 atoms in the primitive cell, and ended within 0.03 Å of the higher symmetry of space group P-6m2.", "At its size, the gap in r²SCAN+rVV10 is typically 20 to 40% too narrow, by our tests, and can be under half the real one."]}, "run_times": {"this_property": ["The learned potential PET-OMat, relaxations of a supercell with a vacancy (107 atoms, 3 defect positions): 54 s on 16 vCPUs (AMD EPYC).", "r²SCAN+rVV10 relaxation in a fixed cell, 4 runs (9 k-points): from 57 s (108 atoms, 4 steps) to 82 s (107 atoms, 6 steps) on 16 vCPUs (AMD EPYC), summing to 4.8 min.", "r²SCAN+rVV10 single point, 12 runs (107 atoms): from 48 s (9 k-points) to 2.1 min (9 k-points, spin-polarised) on 16 vCPUs (AMD EPYC), summing to 19 min.", "r²SCAN+rVV10 single point, 2 runs (12 atoms): 11 s (81 k-points) and 20 s (288 k-points) on 4 vCPUs (AMD EPYC).", "Together these used 6.7 vCPU-hours.", "Its runs, timed or not, include those on the perfect crystal, but not any shared ones behind its element's energy."]}}